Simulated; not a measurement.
{"series": "Permittivity and gap: perovskite SrMO₃, as a (111) film at +2% biaxial strain", "what_changes": "M", "about": "These values are gathered from the members' own records, and the series may have further members that aren't given here. A pair of members is compared in the methods that have both. The methods disagree on it if two put it in opposite orders, each by more than any stated margin, and it's otherwise too close to tell if one is within that margin. Signs are counted likewise. A percentage is null where the mean size is within the margin. Agreement between methods doesn't show that they're right.", "quantities": [{"quantity": "1000 over the static permittivity normal to the film", "methods_and_checks": [{"for": ["Hf", "Sn", "Zr"], "about": "DFT in VASP at 0 K, in small ordered cells, from structures that the learned potential PET-MAD proposed. Each functional has its own relaxations. A ferroelectric cell's permittivity is that of one frozen domain. So a dopant or strain that makes it more polar can lower it here, and yet raise it at room temperature, by bringing the Curie point nearer. No such permittivity has a check against measurements. Of the checks against measurements that bear on such cells, r²SCAN+rVV10 passed 2 and missed 1, as the members' records say."}, {"for": ["Ti"], "about": "DFT in VASP at 0 K, in small ordered cells, from structures that the learned potential PET-MAD proposed. Each functional has its own relaxations. A ferroelectric cell's permittivity is that of one frozen domain. So a dopant or strain that makes it more polar can lower it here, and yet raise it at room temperature, by bringing the Curie point nearer. No such permittivity has a check against measurements. Of the checks against measurements that bear on such cells, r²SCAN+rVV10 passed 2 and missed 3, as the members' records say. Undoped SrTiO₃ is slightly ferroelectric here in r²SCAN+rVV10 and PBEsol, but not in the LDA, so a change that undoes this can raise its permittivity. The real crystal isn't polar even when cold, because of its ions' quantum motion, which is left out here."}], "members": [{"member": "Hf", "r²SCAN+rVV10": 37.1, "PBEsol": 33.5, "LDA": 36.1}, {"member": "Sn", "r²SCAN+rVV10": 64.9, "PBEsol": 60.1, "LDA": 64.4}, {"member": "Ti", "note": "By formal charges, its ions' shifts give a polarisation in µC/cm² of 20.3 in r²SCAN+rVV10, 22.6 in PBEsol and 14.4 in the LDA. Its own record lists a doubt.", "r²SCAN+rVV10": 10.2, "PBEsol": 11.1, "LDA": 4.6}, {"member": "Zr", "r²SCAN+rVV10": 28.4, "PBEsol": 25.8, "LDA": 29.5}], "agreement": {"margin": 0.6, "all methods": {"on_each_member's_sign": {"agree": 4, "disagree": 0}, "on_each_pair's_order": {"agree": 6, "disagree": 0}}, "PBEsol against r²SCAN+rVV10": {"on_each_member's_sign": {"agree": 4, "disagree": 0}, "on_each_pair's_order": {"agree": 6, "disagree": 0}, "mean_difference": -2.53, "mean_absolute_difference_as_percent_of_the_mean_size": 8.5, "mean_absolute_difference_in_changes_between_members_as_percent_of_their_mean_size": 10.5}, "LDA against r²SCAN+rVV10": {"on_each_member's_sign": {"agree": 4, "disagree": 0}, "on_each_pair's_order": {"agree": 6, "disagree": 0}, "mean_difference": -1.5, "mean_absolute_difference_as_percent_of_the_mean_size": 5.8, "mean_absolute_difference_in_changes_between_members_as_percent_of_their_mean_size": 11.9}}}, {"quantity": "1000 over the mean static permittivity", "methods_and_checks": [{"for": ["Hf", "Sn", "Zr"], "about": "DFT in VASP at 0 K, in small ordered cells, from structures that the learned potential PET-MAD proposed. Each functional has its own relaxations. A ferroelectric cell's permittivity is that of one frozen domain. So a dopant or strain that makes it more polar can lower it here, and yet raise it at room temperature, by bringing the Curie point nearer. No such permittivity has a check against measurements. Of the checks against measurements that bear on such cells, r²SCAN+rVV10 passed 2 and missed 1, as the members' records say."}, {"for": ["Ti"], "about": "DFT in VASP at 0 K, in small ordered cells, from structures that the learned potential PET-MAD proposed. Each functional has its own relaxations. A ferroelectric cell's permittivity is that of one frozen domain. So a dopant or strain that makes it more polar can lower it here, and yet raise it at room temperature, by bringing the Curie point nearer. No such permittivity has a check against measurements. Of the checks against measurements that bear on such cells, r²SCAN+rVV10 passed 2 and missed 3, as the members' records say. Undoped SrTiO₃ is slightly ferroelectric here in r²SCAN+rVV10 and PBEsol, but not in the LDA, so a change that undoes this can raise its permittivity. The real crystal isn't polar even when cold, because of its ions' quantum motion, which is left out here."}], "members": [{"member": "Hf", "r²SCAN+rVV10": 32.1, "PBEsol": 29.2, "LDA": 32.1}, {"member": "Sn", "r²SCAN+rVV10": 58.5, "PBEsol": 55.0, "LDA": 59.1}, {"member": "Ti", "note": "By formal charges, its ions' shifts give a polarisation in µC/cm² of 20.3 in r²SCAN+rVV10, 22.6 in PBEsol and 14.4 in the LDA. Its own record lists a doubt.", "r²SCAN+rVV10": 7.3, "PBEsol": 7.5, "LDA": 3.0}, {"member": "Zr", "r²SCAN+rVV10": 25.2, "PBEsol": 22.9, "LDA": 26.8}], "agreement": {"margin": 0.6, "all methods": {"on_each_member's_sign": {"agree": 4, "disagree": 0}, "on_each_pair's_order": {"agree": 6, "disagree": 0}}, "PBEsol against r²SCAN+rVV10": {"on_each_member's_sign": {"agree": 4, "disagree": 0}, "on_each_pair's_order": {"agree": 6, "disagree": 0}, "mean_difference": -2.13, "mean_absolute_difference_as_percent_of_the_mean_size": 7.2, "mean_absolute_difference_in_changes_between_members_as_percent_of_their_mean_size": 7.3}, "LDA against r²SCAN+rVV10": {"on_each_member's_sign": {"agree": 4, "disagree": 0}, "on_each_pair's_order": {"agree": 6, "disagree": 0}, "mean_difference": -0.525, "mean_absolute_difference_as_percent_of_the_mean_size": 5.3, "mean_absolute_difference_in_changes_between_members_as_percent_of_their_mean_size": 11.4}}}, {"quantity": "the permittivity between fields of ±1 MV/cm normal to the film", "methods_and_checks": [{"for": ["Hf", "Sn", "Zr"], "about": "DFT in VASP at 0 K, in small ordered cells, from structures that the learned potential PET-MAD proposed. Each functional has its own relaxations. For such cells it has no check against measurements."}, {"for": ["Ti"], "about": "DFT in VASP at 0 K, in small ordered cells, from structures that the learned potential PET-MAD proposed. Each functional has its own relaxations. Of the checks against measurements that bear on such cells, r²SCAN+rVV10 passed none and missed 1, as the members' records say."}], "members": [{"member": "Hf", "r²SCAN+rVV10": 26.9, "PBEsol": 29.9, "LDA": 27.7}, {"member": "Sn", "r²SCAN+rVV10": 15.5, "PBEsol": 16.6, "LDA": 15.5}, {"member": "Ti", "note": "The field switches it in every functional. Its own record lists a doubt.", "r²SCAN+rVV10": 187.0, "PBEsol": 298.0, "LDA": 328.0}, {"member": "Zr", "r²SCAN+rVV10": 35.0, "PBEsol": 38.8, "LDA": 34.0}], "agreement": {"margin": 5.6, "all methods": {"on_each_member's_sign": {"agree": 4, "disagree": 0}, "on_each_pair's_order": {"agree": 6, "disagree": 0}}, "PBEsol against r²SCAN+rVV10": {"on_each_member's_sign": {"agree": 4, "disagree": 0}, "on_each_pair's_order": {"agree": 6, "disagree": 0}, "mean_difference": 29.7, "mean_absolute_difference_as_percent_of_the_mean_size": 45.0, "mean_absolute_difference_in_changes_between_members_as_percent_of_their_mean_size": 63.2}, "LDA against r²SCAN+rVV10": {"on_each_member's_sign": {"agree": 4, "disagree": 0}, "on_each_pair's_order": {"agree": 6, "disagree": 0}, "mean_difference": 35.2, "mean_absolute_difference_as_percent_of_the_mean_size": 54.0, "mean_absolute_difference_in_changes_between_members_as_percent_of_their_mean_size": 81.7}}}, {"quantity": "the gap, in eV", "methods_and_checks": ["DFT in VASP at 0 K, in small ordered cells, from structures that the learned potential PET-MAD proposed. Each functional has its own relaxations, but for the hybrids and any G₀W₀, which are on the r²SCAN+rVV10 structures. Of the checks against measurements that bear on such cells, HSE06 passed 1 and missed none, as the members' records say."], "members": [{"member": "Hf", "r²SCAN+rVV10": 4.58, "PBEsol": 4.03, "LDA": 4.0, "HSE06": 5.65, "dielectric-dependent hybrid": 6.18}, {"member": "Sn", "r²SCAN+rVV10": 2.38, "PBEsol": 1.78, "LDA": 2.02, "HSE06": 3.31, "dielectric-dependent hybrid": 3.76}, {"member": "Ti", "note": "Its own record lists a doubt.", "r²SCAN+rVV10": 2.5, "PBEsol": 2.17, "LDA": 2.04, "HSE06": 3.62, "dielectric-dependent hybrid": 3.62}, {"member": "Zr", "r²SCAN+rVV10": 4.15, "PBEsol": 3.62, "LDA": 3.68, "HSE06": 5.21, "dielectric-dependent hybrid": 5.63}], "agreement": {"margin": 0.02, "all methods": {"on_each_member's_sign": {"agree": 4, "disagree": 0}, "on_each_pair's_order": {"agree": 5, "disagree": 1}}, "PBEsol against r²SCAN+rVV10": {"on_each_member's_sign": {"agree": 4, "disagree": 0}, "on_each_pair's_order": {"agree": 6, "disagree": 0}, "mean_difference": -0.502, "mean_absolute_difference_as_percent_of_the_mean_size": 14.8, "mean_absolute_difference_in_changes_between_members_as_percent_of_their_mean_size": 10.1}, "LDA against r²SCAN+rVV10": {"on_each_member's_sign": {"agree": 4, "disagree": 0}, "on_each_pair's_order": {"agree": 5, "disagree": 0, "too_close_to_tell": 1}, "mean_difference": -0.468, "mean_absolute_difference_as_percent_of_the_mean_size": 13.7, "mean_absolute_difference_in_changes_between_members_as_percent_of_their_mean_size": 8.1}, "HSE06 against r²SCAN+rVV10": {"on_each_member's_sign": {"agree": 4, "disagree": 0}, "on_each_pair's_order": {"agree": 6, "disagree": 0}, "mean_difference": 1.04, "mean_absolute_difference_as_percent_of_the_mean_size": 30.7, "mean_absolute_difference_in_changes_between_members_as_percent_of_their_mean_size": 7.0}, "dielectric-dependent hybrid against r²SCAN+rVV10": {"on_each_member's_sign": {"agree": 4, "disagree": 0}, "on_each_pair's_order": {"agree": 5, "disagree": 1}, "mean_difference": 1.39, "mean_absolute_difference_as_percent_of_the_mean_size": 41.0, "mean_absolute_difference_in_changes_between_members_as_percent_of_their_mean_size": 18.7}}}]}